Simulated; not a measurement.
{"series": "On fluorinated MgO(111), with 13.1 F per nm², one Mg atom takes one CH₃ after another", "what_changes": "their number", "about": "These values are gathered from the members' own records, and the series may have further members that aren't given here. A pair of members is compared in the methods that have both. The methods disagree on it if two put it in opposite orders, each by more than any stated margin, and it's otherwise too close to tell if one is within that margin. Signs are counted likewise. A percentage is null where the mean size is within the margin. Agreement between methods doesn't show that they're right.", "quantities": [{"quantity": "the energy to take up the last ligand from its acid, in eV", "methods_and_checks": ["A model of a step in thermal atomic layer etching. Materials and reagents are varied systematically, so this pair needn't be a known or workable etch. Each value is the energy of its equation's right side less the left, so a large positive one is a very unfavourable step. What isn't in square brackets is a gas. Each gas is the one written molecule, though some would condense or form dimers, as those of Al and Ga do strongly. Plane-wave PAW DFT, with no zero-point terms. Learned potentials proposed the structures, r²SCAN+rVV10 converged them, and any other method is a single point on those. RPBE has no dispersion term, so can put a state that dispersion binds, as it does a large adsorbed molecule, far too high. This sort missed our check against the temperatures at which chlorosilanes and TiCl₄ begin to etch fluoride powders, which tests only an order. Over 17 cases, the energy of an atom's whole removal from one flat face in r²SCAN+rVV10 put 28 of 38 like pairs (74%) in the measured order, where the mark was 75% and chance gives 50%. Those cases rest on seven slabs, and no other ligand or sort of surface was tested. With two or more ligands on the atom, one search alone can miss a far lower form. "], "members": [{"member": "1", "note": "[surface] + CH₄ → [Mg with 1 CH₃] + HF. Its own record lists a doubt.", "r²SCAN+rVV10": 3.18, "HSE06-D3(BJ)": 2.95, "rev-vdW-DF2": 3.08, "RPBE": 3.2, "ωB97M-V": 3.09}, {"member": "2", "note": "[Mg with 1 CH₃] + CH₄ → [Mg with 2 CH₃] + HF. Its own record lists a doubt.", "r²SCAN+rVV10": 3.31, "HSE06-D3(BJ)": 3.08, "rev-vdW-DF2": 3.22, "RPBE": 3.37, "ωB97M-V": 3.2}], "agreement": {"margin": 0.03, "all methods but RPBE": {"on_each_member's_sign": {"agree": 2, "disagree": 0}, "on_each_pair's_order": {"agree": 1, "disagree": 0}}, "all methods": {"on_each_member's_sign": {"agree": 2, "disagree": 0}, "on_each_pair's_order": {"agree": 1, "disagree": 0}}, "HSE06-D3(BJ) against r²SCAN+rVV10": {"on_each_member's_sign": {"agree": 2, "disagree": 0}, "on_each_pair's_order": {"agree": 1, "disagree": 0}, "mean_difference": -0.23, "mean_absolute_difference_as_percent_of_the_mean_size": 7.1, "mean_absolute_difference_in_changes_between_members_as_percent_of_their_mean_size": 0.0}, "rev-vdW-DF2 against r²SCAN+rVV10": {"on_each_member's_sign": {"agree": 2, "disagree": 0}, "on_each_pair's_order": {"agree": 1, "disagree": 0}, "mean_difference": -0.095, "mean_absolute_difference_as_percent_of_the_mean_size": 2.9, "mean_absolute_difference_in_changes_between_members_as_percent_of_their_mean_size": 7.7}, "ωB97M-V against r²SCAN+rVV10": {"on_each_member's_sign": {"agree": 2, "disagree": 0}, "on_each_pair's_order": {"agree": 1, "disagree": 0}, "mean_difference": -0.1, "mean_absolute_difference_as_percent_of_the_mean_size": 3.1, "mean_absolute_difference_in_changes_between_members_as_percent_of_their_mean_size": 15.4}, "RPBE against r²SCAN+rVV10": {"on_each_member's_sign": {"agree": 2, "disagree": 0}, "on_each_pair's_order": {"agree": 1, "disagree": 0}, "mean_difference": 0.04, "mean_absolute_difference_as_percent_of_the_mean_size": 1.2, "mean_absolute_difference_in_changes_between_members_as_percent_of_their_mean_size": 30.8}}}, {"quantity": "the energy for the atom to leave with its ligands, in eV", "methods_and_checks": ["A model of a step in thermal atomic layer etching. Materials and reagents are varied systematically, so this pair needn't be a known or workable etch. Each value is the energy of its equation's right side less the left, so a large positive one is a very unfavourable step. What isn't in square brackets is a gas. Each gas is the one written molecule, though some would condense or form dimers, as those of Al and Ga do strongly. Plane-wave PAW DFT, with no zero-point terms. Learned potentials proposed the structures, r²SCAN+rVV10 converged them, and any other method is a single point on those. RPBE has no dispersion term, so can put a state that dispersion binds, as it does a large adsorbed molecule, far too high. This sort missed our check against the temperatures at which chlorosilanes and TiCl₄ begin to etch fluoride powders, which tests only an order. Over 17 cases, the energy of an atom's whole removal from one flat face in r²SCAN+rVV10 put 28 of 38 like pairs (74%) in the measured order, where the mark was 75% and chance gives 50%. Those cases rest on seven slabs, and no other ligand or sort of surface was tested. With two or more ligands on the atom, one search alone can miss a far lower form. "], "members": [{"member": "1", "note": "[Mg with 1 CH₃] → [vacancy] + MgF(CH₃). Its own record lists a doubt.", "r²SCAN+rVV10": 6.02, "HSE06-D3(BJ)": 6.09, "rev-vdW-DF2": 5.17, "RPBE": 3.82, "ωB97M-V": 5.84}, {"member": "2", "note": "[Mg with 2 CH₃] → [vacancy] + Mg(CH₃)₂. Its own record lists a doubt.", "r²SCAN+rVV10": 4.92, "HSE06-D3(BJ)": 5.11, "rev-vdW-DF2": 4.11, "RPBE": 2.58, "ωB97M-V": 4.79}], "agreement": {"margin": 0.03, "all methods but RPBE": {"on_each_member's_sign": {"agree": 2, "disagree": 0}, "on_each_pair's_order": {"agree": 1, "disagree": 0}}, "all methods": {"on_each_member's_sign": {"agree": 2, "disagree": 0}, "on_each_pair's_order": {"agree": 1, "disagree": 0}}, "HSE06-D3(BJ) against r²SCAN+rVV10": {"on_each_member's_sign": {"agree": 2, "disagree": 0}, "on_each_pair's_order": {"agree": 1, "disagree": 0}, "mean_difference": 0.13, "mean_absolute_difference_as_percent_of_the_mean_size": 2.4, "mean_absolute_difference_in_changes_between_members_as_percent_of_their_mean_size": 10.9}, "rev-vdW-DF2 against r²SCAN+rVV10": {"on_each_member's_sign": {"agree": 2, "disagree": 0}, "on_each_pair's_order": {"agree": 1, "disagree": 0}, "mean_difference": -0.83, "mean_absolute_difference_as_percent_of_the_mean_size": 15.2, "mean_absolute_difference_in_changes_between_members_as_percent_of_their_mean_size": 3.6}, "ωB97M-V against r²SCAN+rVV10": {"on_each_member's_sign": {"agree": 2, "disagree": 0}, "on_each_pair's_order": {"agree": 1, "disagree": 0}, "mean_difference": -0.155, "mean_absolute_difference_as_percent_of_the_mean_size": 2.8, "mean_absolute_difference_in_changes_between_members_as_percent_of_their_mean_size": 4.5}, "RPBE against r²SCAN+rVV10": {"on_each_member's_sign": {"agree": 2, "disagree": 0}, "on_each_pair's_order": {"agree": 1, "disagree": 0}, "mean_difference": -2.27, "mean_absolute_difference_as_percent_of_the_mean_size": 41.5, "mean_absolute_difference_in_changes_between_members_as_percent_of_their_mean_size": 12.7}}}, {"quantity": "the energy of the whole removal from this site, in eV", "methods_and_checks": ["A model of a step in thermal atomic layer etching. Materials and reagents are varied systematically, so this pair needn't be a known or workable etch. Each value is the energy of its equation's right side less the left, so a large positive one is a very unfavourable step. What isn't in square brackets is a gas. Each gas is the one written molecule, though some would condense or form dimers, as those of Al and Ga do strongly. Plane-wave PAW DFT, with no zero-point terms. Learned potentials proposed the structures, r²SCAN+rVV10 converged them, and any other method is a single point on those. RPBE has no dispersion term, so can put a state that dispersion binds, as it does a large adsorbed molecule, far too high. This sort missed our check against the temperatures at which chlorosilanes and TiCl₄ begin to etch fluoride powders, which tests only an order. Over 17 cases, the energy of an atom's whole removal from one flat face in r²SCAN+rVV10 put 28 of 38 like pairs (74%) in the measured order, where the mark was 75% and chance gives 50%. Those cases rest on seven slabs, and no other ligand or sort of surface was tested. With two or more ligands on the atom, one search alone can miss a far lower form. "], "members": [{"member": "1", "note": "[surface] + CH₄ → [vacancy] + MgF(CH₃) + HF. Its own record lists a doubt.", "r²SCAN+rVV10": 9.2, "HSE06-D3(BJ)": 9.04, "rev-vdW-DF2": 8.25, "RPBE": 7.02, "ωB97M-V": 8.92}, {"member": "2", "note": "[surface] + 2 CH₄ → [vacancy] + Mg(CH₃)₂ + 2 HF. Its own record lists a doubt.", "r²SCAN+rVV10": 11.42, "HSE06-D3(BJ)": 11.14, "rev-vdW-DF2": 10.41, "RPBE": 9.14, "ωB97M-V": 11.08}], "agreement": {"margin": 0.03, "all methods but RPBE": {"on_each_member's_sign": {"agree": 2, "disagree": 0}, "on_each_pair's_order": {"agree": 1, "disagree": 0}}, "all methods": {"on_each_member's_sign": {"agree": 2, "disagree": 0}, "on_each_pair's_order": {"agree": 1, "disagree": 0}}, "HSE06-D3(BJ) against r²SCAN+rVV10": {"on_each_member's_sign": {"agree": 2, "disagree": 0}, "on_each_pair's_order": {"agree": 1, "disagree": 0}, "mean_difference": -0.22, "mean_absolute_difference_as_percent_of_the_mean_size": 2.1, "mean_absolute_difference_in_changes_between_members_as_percent_of_their_mean_size": 5.4}, "rev-vdW-DF2 against r²SCAN+rVV10": {"on_each_member's_sign": {"agree": 2, "disagree": 0}, "on_each_pair's_order": {"agree": 1, "disagree": 0}, "mean_difference": -0.98, "mean_absolute_difference_as_percent_of_the_mean_size": 9.5, "mean_absolute_difference_in_changes_between_members_as_percent_of_their_mean_size": 2.7}, "ωB97M-V against r²SCAN+rVV10": {"on_each_member's_sign": {"agree": 2, "disagree": 0}, "on_each_pair's_order": {"agree": 1, "disagree": 0}, "mean_difference": -0.31, "mean_absolute_difference_as_percent_of_the_mean_size": 3.0, "mean_absolute_difference_in_changes_between_members_as_percent_of_their_mean_size": 2.7}, "RPBE against r²SCAN+rVV10": {"on_each_member's_sign": {"agree": 2, "disagree": 0}, "on_each_pair's_order": {"agree": 1, "disagree": 0}, "mean_difference": -2.23, "mean_absolute_difference_as_percent_of_the_mean_size": 21.6, "mean_absolute_difference_in_changes_between_members_as_percent_of_their_mean_size": 4.5}}}, {"quantity": "the energy to take up the last ligand from another reagent, in eV", "methods_and_checks": ["A model of a step in thermal atomic layer etching. Materials and reagents are varied systematically, so this pair needn't be a known or workable etch. Each value is the energy of its equation's right side less the left, so a large positive one is a very unfavourable step. What isn't in square brackets is a gas. Each gas is the one written molecule, though some would condense or form dimers, as those of Al and Ga do strongly. Plane-wave PAW DFT, with no zero-point terms. Learned potentials proposed the structures, r²SCAN+rVV10 converged them, and any other method is a single point on those. RPBE has no dispersion term, so can put a state that dispersion binds, as it does a large adsorbed molecule, far too high. This sort missed our check against the temperatures at which chlorosilanes and TiCl₄ begin to etch fluoride powders, which tests only an order. Over 17 cases, the energy of an atom's whole removal from one flat face in r²SCAN+rVV10 put 28 of 38 like pairs (74%) in the measured order, where the mark was 75% and chance gives 50%. Those cases rest on seven slabs, and no other ligand or sort of surface was tested. With two or more ligands on the atom, one search alone can miss a far lower form. "], "members": [{"member": "1", "note": "[surface] + Al(CH₃)₃ → [Mg with 1 CH₃] + AlF(CH₃)₂. Its own record lists a doubt.", "r²SCAN+rVV10": 1.01, "HSE06-D3(BJ)": 0.91, "rev-vdW-DF2": 0.98, "RPBE": 1.14, "ωB97M-V": 0.97}, {"member": "2", "note": "[Mg with 1 CH₃] + Al(CH₃)₃ → [Mg with 2 CH₃] + AlF(CH₃)₂. Its own record lists a doubt.", "r²SCAN+rVV10": 1.14, "HSE06-D3(BJ)": 1.04, "rev-vdW-DF2": 1.11, "RPBE": 1.31, "ωB97M-V": 1.09}], "agreement": {"margin": 0.03, "all methods but RPBE": {"on_each_member's_sign": {"agree": 2, "disagree": 0}, "on_each_pair's_order": {"agree": 1, "disagree": 0}}, "all methods": {"on_each_member's_sign": {"agree": 2, "disagree": 0}, "on_each_pair's_order": {"agree": 1, "disagree": 0}}, "HSE06-D3(BJ) against r²SCAN+rVV10": {"on_each_member's_sign": {"agree": 2, "disagree": 0}, "on_each_pair's_order": {"agree": 1, "disagree": 0}, "mean_difference": -0.1, "mean_absolute_difference_as_percent_of_the_mean_size": 9.3, "mean_absolute_difference_in_changes_between_members_as_percent_of_their_mean_size": 0.0}, "rev-vdW-DF2 against r²SCAN+rVV10": {"on_each_member's_sign": {"agree": 2, "disagree": 0}, "on_each_pair's_order": {"agree": 1, "disagree": 0}, "mean_difference": -0.03, "mean_absolute_difference_as_percent_of_the_mean_size": 2.8, "mean_absolute_difference_in_changes_between_members_as_percent_of_their_mean_size": 0.0}, "ωB97M-V against r²SCAN+rVV10": {"on_each_member's_sign": {"agree": 2, "disagree": 0}, "on_each_pair's_order": {"agree": 1, "disagree": 0}, "mean_difference": -0.045, "mean_absolute_difference_as_percent_of_the_mean_size": 4.2, "mean_absolute_difference_in_changes_between_members_as_percent_of_their_mean_size": 7.7}, "RPBE against r²SCAN+rVV10": {"on_each_member's_sign": {"agree": 2, "disagree": 0}, "on_each_pair's_order": {"agree": 1, "disagree": 0}, "mean_difference": 0.15, "mean_absolute_difference_as_percent_of_the_mean_size": 14.0, "mean_absolute_difference_in_changes_between_members_as_percent_of_their_mean_size": 30.8}}}, {"quantity": "the energy of the whole removal from this site by that reagent, in eV", "methods_and_checks": ["A model of a step in thermal atomic layer etching. Materials and reagents are varied systematically, so this pair needn't be a known or workable etch. Each value is the energy of its equation's right side less the left, so a large positive one is a very unfavourable step. What isn't in square brackets is a gas. Each gas is the one written molecule, though some would condense or form dimers, as those of Al and Ga do strongly. Plane-wave PAW DFT, with no zero-point terms. Learned potentials proposed the structures, r²SCAN+rVV10 converged them, and any other method is a single point on those. RPBE has no dispersion term, so can put a state that dispersion binds, as it does a large adsorbed molecule, far too high. This sort missed our check against the temperatures at which chlorosilanes and TiCl₄ begin to etch fluoride powders, which tests only an order. Over 17 cases, the energy of an atom's whole removal from one flat face in r²SCAN+rVV10 put 28 of 38 like pairs (74%) in the measured order, where the mark was 75% and chance gives 50%. Those cases rest on seven slabs, and no other ligand or sort of surface was tested. With two or more ligands on the atom, one search alone can miss a far lower form. "], "members": [{"member": "1", "note": "[surface] + Al(CH₃)₃ → [vacancy] + MgF(CH₃) + AlF(CH₃)₂. Its own record lists a doubt.", "r²SCAN+rVV10": 7.03, "HSE06-D3(BJ)": 7.0, "rev-vdW-DF2": 6.15, "RPBE": 4.96, "ωB97M-V": 6.81}, {"member": "2", "note": "[surface] + 2 Al(CH₃)₃ → [vacancy] + Mg(CH₃)₂ + 2 AlF(CH₃)₂. Its own record lists a doubt.", "r²SCAN+rVV10": 7.08, "HSE06-D3(BJ)": 7.06, "rev-vdW-DF2": 6.21, "RPBE": 5.02, "ωB97M-V": 6.85}], "agreement": {"margin": 0.03, "all methods but RPBE": {"on_each_member's_sign": {"agree": 2, "disagree": 0}, "on_each_pair's_order": {"agree": 1, "disagree": 0}}, "all methods": {"on_each_member's_sign": {"agree": 2, "disagree": 0}, "on_each_pair's_order": {"agree": 1, "disagree": 0}}, "HSE06-D3(BJ) against r²SCAN+rVV10": {"on_each_member's_sign": {"agree": 2, "disagree": 0}, "on_each_pair's_order": {"agree": 1, "disagree": 0}, "mean_difference": -0.025, "mean_absolute_difference_as_percent_of_the_mean_size": 0.4, "mean_absolute_difference_in_changes_between_members_as_percent_of_their_mean_size": 20.0}, "rev-vdW-DF2 against r²SCAN+rVV10": {"on_each_member's_sign": {"agree": 2, "disagree": 0}, "on_each_pair's_order": {"agree": 1, "disagree": 0}, "mean_difference": -0.875, "mean_absolute_difference_as_percent_of_the_mean_size": 12.4, "mean_absolute_difference_in_changes_between_members_as_percent_of_their_mean_size": 20.0}, "ωB97M-V against r²SCAN+rVV10": {"on_each_member's_sign": {"agree": 2, "disagree": 0}, "on_each_pair's_order": {"agree": 1, "disagree": 0}, "mean_difference": -0.225, "mean_absolute_difference_as_percent_of_the_mean_size": 3.2, "mean_absolute_difference_in_changes_between_members_as_percent_of_their_mean_size": 20.0}, "RPBE against r²SCAN+rVV10": {"on_each_member's_sign": {"agree": 2, "disagree": 0}, "on_each_pair's_order": {"agree": 1, "disagree": 0}, "mean_difference": -2.07, "mean_absolute_difference_as_percent_of_the_mean_size": 29.3, "mean_absolute_difference_in_changes_between_members_as_percent_of_their_mean_size": 20.0}}}]}